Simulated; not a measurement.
{"formula": "Sr3Al3Ge2SbO14", "space_group": "P321", "property": "point defect", "of": {"defect": "Mg on Al's site"}, "method": {"name": "r²SCAN supercell at one k-point, searched from several starting structures in PBEsol, corrected for its size, and set against HSE06's band edges", "program": "VASP 6.6.1, with our DFT code for the band edges and the permittivity, and pydefect 0.10.1 for the correction", "known_error": "Twenty-four acceptors' levels were 0.26 eV from measured ones on average, and mostly too deep, and localised holes were up to 0.8 eV too deep; formation energies were 0.5 eV off for Schottky and Frenkel pairs, nearly all in halides, and a like calculation of neutral oxygen vacancies was 0.8 eV off."}, "notes": ["Charges from +1 to −1 were calculated, in a supercell of 69 atoms whose images lie 9.7 Å apart. There, at one mean-value k-point, away from Γ, VASP relaxed ten defect structures with PBEsol, and then, with r²SCAN, the best at each charge that the defect held. A relaxation stops, often at its first step in the second functional, once it is predicted to gain under 4 meV more in the first or 8 meV in the second, and that gain is counted. One that runs out of steps may have up to 50 meV left. The size correction (after Kumagai and Oba) uses a static permittivity of 9.5 to 12.5 by axis.", "Each charge's spin was chosen at a k-point that splits degenerate levels, and in PBEsol unless another came close there, so a higher one may be the true one. Only the nearest neighbours are listed, so longer bonds may be left out. HSE06 often makes so wide a gap too narrow, by a few tenths of an eV or, in the widest, by over 2 eV, so levels may lie further from one edge or both than is given, and one just inside the true gap may be missed. The edges' error also passes into the formation energies of charged states, and of those with a shallow or localised carrier.", "The remaining notes are on the crystal's structure and ground state.", "The gap in r²SCAN is typically 20 to 30% too narrow, by our tests."], "caution": "Some of these results are doubtful; see the notes after them.", "structure": {"cell": {"a": 8.311, "c": 5.051}, "sites": [["Sr", "3e", 0.4259, 0, 0], ["Al", "3f", 0.7512, 0, 0.5], ["Ge", "2d", "1/3", "2/3", 0.4771], ["Sb", "1a", 0, 0, 0], ["O", "2d", "1/3", "2/3", 0.8167], ["O", "6g", 0.0968, 0.2195, 0.7633], ["O", "6g", 0.1586, 0.6998, 0.334]], "relaxed_in": "r²SCAN", "starting_structure": "a calculated one from the Materials Cloud three-dimensional crystals database, as copied in the data set Massive Atomic Diversity"}, "values": {"host_band_gap_eV": 5.47, "stable_charges": [0, -1], "further_charges_may_be_stable": true, "transition_levels": [{"charges": "0/-1", "above_valence_band_eV": 1.78, "below_conduction_band_eV": 3.69, "kind": "hole localised at the defect"}], "formation_energy_with_fermi_level_at_valence_band_top_eV": {"0": 1.53, "-1": 3.31}, "formation_energy_with_fermi_level_in_mid_gap_eV": 0.58, "growth_for_these_energies": {"favours_the_defect": "most", "chemical_potentials_from_elements_at_0_K_eV": {"Mg": -4.85, "Al": -6.82}, "in_equilibrium_with": ["O₂ gas at 1000 K and 1 bar", "solid MgO from the Materials Project", "solid Sr₂Sb₂O₇ from the Materials Project", "solid Sr₂MgGe₂O₇ from the Materials Project"]}, "unpaired_electrons": {"0": 1, "-1": 0}, "capture_of_a_carrier": {"charge_before": 0, "captures": "electron", "zero_phonon_line_eV": 3.69, "relaxation_energy_eV": 1.25, "mean_phonon_energy_meV": 60, "huang_rhys_factor": 21.0, "classical_barrier_to_nonradiative_capture_eV": 1.18, "emission_peak_if_radiative_eV": 2.43, "emission_width_at_300_K_eV": 0.71}}, "ground_state": {"method": "r²SCAN", "program": "our DFT code", "energy_above_hull_meV_per_atom": 0, "magnetic_order": "none"}, "notes_on_the_results": {"notes": ["Aligned by the mean electrostatic potential, HSE06's valence-band top lies 0.83 eV below r²SCAN's, and its conduction-band bottom 0.30 eV above r²SCAN's, whose gap is 4.34 eV with the supercell's settings. These values leave out spin–orbit coupling, which hardly changes the ground state's gap. Unless it is said below, a deep level stays put while those edges move, so its depth changes by that edge's shift.", "At the level (0/−1) the hole is localised on a single O (one with 1 Mg, 1 Sb and 1 Sr neighbours). Its energy is taken from the orbital that it empties, in the distorted cell with that orbital filled, since r²SCAN would spread it out, and moves with the valence-band top from r²SCAN to HSE06.", "At a charge of −1, it has 4 O at 1.91 to 1.95 Å, where Al had 4 O at 1.78 Å. At a charge of +1, with two unpaired electrons and 62% of the atoms' spin on two O, it has 4 O at 1.92 to 1.95 Å, where Al had 4 O at 1.78 Å. At a charge of 0 the defect has the localised hole. 81% of its orbital is on one O, with 8% on another O nearby. The first O's bond to Mg, of 1.91 Å, lengthens by 0.08 Å, its bond to Sb, of 1.93 Å, lengthens by 0.10 Å, and its bond to Sr, of 2.41 Å, lengthens by 0.11 Å.", "At a charge of 0 the defect can capture an electron from the conduction-band bottom, which frees 3.69 eV. The atoms then move, by 2.4 amu^½ Å in mass-weighted distance, and give 1.25 eV to phonons, so the emission peaks at 2.43 eV. Of that relaxation, 0.43 eV is the correction for the cell's size, mostly for the ions' polarisation beyond it. The motion and its forces are only those within the cell. By the forces that set off that motion, the phonons' mean energy is 60 meV, and so the Huang–Rhys factor is 21. That makes the band 0.64 eV wide at half its height in the cold, and 0.71 eV at 300 K. The two states' parabolas cross 1.2 eV up, which is the classical barrier to capture without light. Any error in HSE06's gap passes into these energies. Stiff modes rule the phonons' mean energy, so the Huang–Rhys factor is a lower bound. The electron is taken from its band's edge, though by this method it first traps itself in this crystal, by 0.36 eV, which would lower the zero-phonon line by as much. In our tests in GaN, this method's emission peaks were 0.15 to 0.9 eV too low.", "At a charge of +1, but for the move of the valence-band top to HSE06's, holes are bound hardly more deeply than in the perfect crystal, if at all, and may lie on the host. So that charge isn't counted. By this method a hole also traps itself in the perfect crystal, by 0.85 eV, so no more than the rest of its depth binds it to the defect. Whether a charge more positive than 0 is stable isn't known, since that turns on an energy that this method can't give.", "These numbers aren't settled, and are only for information. With the Fermi level at the valence-band top, the formation energy came out at 1.26 eV at a charge of +1. Counted from the valence-band top, the runs put the level (+1/0) at 0.26 eV.", "O₂ is taken as no richer than at 1000 K and 1 bar, and all else is at 0 K. With the Fermi level less than 2.16 eV below the conduction-band bottom its energy is below zero, so it would form until it had pushed the Fermi level back."]}, "run_times": {"this_property": ["Our DFT code, r²SCAN single point (23 atoms, 36 k-points): 21 s on 4 vCPUs (Intel Xeon Platinum 8259CL).", "Our DFT code, HSE06 single point with band energies (23 atoms, 36 k-points, bands at 2 k-points): 74 s on 16 vCPUs (AMD EPYC).", "Our DFT code, r²SCAN single point with band energies (23 atoms, 72 k-points, bands at 4 k-points): 18 s on 4 vCPUs (AMD EPYC).", "Our DFT code, r²SCAN DFPT Γ-point phonons, permittivity and Born charges with their ground state (23 atoms, 36 k-points, further k-points of its own for the field's response): 71 s on 16 vCPUs (AMD EPYC).", "pydefect, finite-size charge corrections, 16 runs: 2 to 4 s each on 4 vCPUs (AMD EPYC), summing to 49 s.", "Its runs, timed or not, include those on the perfect crystal, and any on an element, but not those behind its hull of competing phases."]}}